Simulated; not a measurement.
{"formula": "Pb4Y3BiO14", "space_group": "R-3m", "property": "refractive index and optical absorption", "method": {"name": "r²SCAN by independent particles, moved to HSE06's gap, without excitons, local fields, phonons or spin–orbit coupling", "program": "dft", "known_error": "In our tests on 54 crystals with direct gaps over 1.2 eV, it missed the refractive index measured below the gap by 3% on average, while Abbe numbers were about a quarter too high, and absorption near the edge was often only half the measured."}, "notes": ["If p, d or f levels of Pb and Bi form a band edge, spin–orbit coupling mixes them, which can brighten a weak or forbidden transition, though not one that parity forbids.", "The onsets share the error of HSE06's gap. In our tests on 150 semiconductors to which it gave 1 to 4 eV, HSE06 missed the measured gap by 0.3 eV on average, and was up to about 1 eV too narrow in ionic ones.", "The remaining notes are on the crystal's structure and ground state.", "The gap in r²SCAN is typically 20 to 30% too narrow, by our tests."], "structure": {"cell": {"a": 7.592, "c": 18.523}, "sites": [["Pb", "3a", 0, 0, 0], ["Pb", "9d", 0.5, 0, 0.5], ["Y", "9e", 0.5, 0, 0], ["Bi", "3b", 0, 0, 0.5], ["O", "6c", 0, 0, 0.3708], ["O", "18h", 0.1454, 0.8546, 0.2004], ["O", "18h", 0.1474, 0.8526, 0.9488]], "relaxed_in": "r²SCAN", "starting_structure": "a guess, made by putting other elements into another crystal's structure, and relaxing or resizing it with learned potentials"}, "values": {"refractive_index_at_long_wavelengths": 2.23, "electronic_permittivity": 4.95, "refractive_index_at_589_nm": 2.33, "birefringence_at_long_wavelengths": 0.009, "birefringence_at_589_nm": 0.006, "abbe_number": null, "onset_of_direct_absorption_at_1_per_μm_eV": 3.38, "onset_above_band_gap_eV": 0.91, "onset_of_direct_absorption_at_10_per_μm_eV": 3.43, "direct_absorption_at_589_nm_per_μm": 0, "efficiency_of_an_ideal_solar_cell_0.5_μm_thick_by_direct_absorption_percent": 2.1}, "ground_state": {"method": "r²SCAN", "program": "dft", "energy_above_hull_meV_per_atom": 4, "magnetic_order": "none"}, "notes_on_the_results": {"notes": ["Every transition is moved up by 0.79 eV, which makes the least direct gap 2.61 eV, as in HSE06. The band gap in HSE06 is 2.47 eV, and without phonons nothing is absorbed between the two.", "The transition across r²SCAN's least direct gap, at Γ, is forbidden or nearly so: its Kane energy 2|p|²/m is under 0.01 eV. The first transition at that point whose mean Kane energy is 1 eV or more lies 0.84 eV higher.", "Direct absorption that is under 1 per μm, but can still matter in a thick piece, begins at the least direct gap of 2.61 eV.", "Up to 10 eV, the mean ε₂, smoothed by 0.1 eV, has peaks of 3.8 at 4.2 eV, 3.6 at 4.9 eV, 6.8 at 6.7 eV and 6.4 at 7.4 eV.", "The mean index rises by 0.0938 from 656 to 486 nm, for an Abbe number of 14.2, which doesn't count, since the crystal absorbs at or near those wavelengths.", "Sunlight (AM1.5G) offers 6.5 mA/cm² above the band gap of 2.47 eV, of which a film 500 nm thick on a mirror, with no reflection at its front, absorbs 1.1 by direct transitions. With only the radiative loss of a perfect absorber with that gap, a film's efficiency would be 2.1%."]}, "run_times": {"this_property": ["HSE06 single point with band energies (22 atoms, 3×3×3 k-mesh, bands at 3 k-points): 23 s on 16 vCPUs (Intel Xeon).", "r²SCAN single point with independent-particle optics (22 atoms, 4×4×4 k-mesh, 176 bands, k·p interpolation between the k-points): 1.7 min on 4 vCPUs (Intel Xeon).", "r²SCAN single point with independent-particle optics (22 atoms, 4×4×4 k-mesh, 1 k-point for the optics, 47 empty bands): 34 s on 4 vCPUs (Intel Xeon).", "Together these used 15 vCPU-minutes."]}}